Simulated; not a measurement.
{"formula": "SrCaGa2Sn2", "space_group": "P6_3/mmc", "property": "Mössbauer parameters", "of": {"nucleus": "119Sn"}, "method": {"name": "r²SCAN", "program": "dft", "known_error": "In our tests its isomer shifts missed 27 measured ones by 0.12 mm/s on average, and its splittings were typically a quarter off, and too large for tin(II)."}, "notes": ["The parameters are for atoms at rest. Velocities are for the γ ray of 23.87 keV. The splitting has the sign of eQVzz, for the excited level's tabulated quadrupole moment Q of −132 mb (Stone, IAEA, INDC(NDS)-0833, 2021).", "The isomer shift is against CaSnO₃ or SnO₂, from the density at the nucleus by a straight line that is fitted to the measured shifts of 27 sites. How well it ranks similar crystals hasn't been tested.", "Spin–orbit coupling is left out, which can move the gradients at and beside Sn. In our tests it moved some heavy elements' by next to nothing, and Bi's in Bi₂Se₃ by over half."], "caution": "The crystal's structure or ground state is in some doubt; see the notes after the results.", "values": {"sites": {"Sn": {"isomer_shift_mm_per_s": 1.9, "quadrupole_splitting_mm_per_s": 0.43, "Vzz_1e21_V_per_m2": -5.23, "asymmetry": 0, "Vzz_axis": "along c"}}}, "structure": {"cell": {"a": 4.5, "c": 18.576}, "sites": [["Sr", "2b", 0, 0, 0.25], ["Ca", "2a", 0, 0, 0], ["Ga", "4f", "1/3", "2/3", 0.1536], ["Sn", "4f", "1/3", "2/3", 0.6089]], "relaxed_in": "r²SCAN", "starting_structure": "a calculated one from the Open Quantum Materials Database"}, "ground_state": {"method": "r²SCAN", "program": "dft", "energy_above_hull_meV_per_atom": 47, "magnetic_order": "none"}, "notes_on_the_results": {"notes": ["By Löwdin's projections, Sn's valence shell holds 1.28 s and 2.93 p electrons, of which the p orbital along the axis of Vzz holds 1.10 electrons, and the two across it 0.92 each on average. These counts move charge from anions to cations, so they compare only between sites with like neighbours, and to about 0.03 electron. In our tests an imbalance of under 0.2 electron followed the gradient poorly. In a few test crystals an s electron was worth about +3.6 mm/s of shift, and a p electron −0.4.", "The remaining notes are on the crystal's structure and ground state.", "The crystal lies 47 meV per atom above another structure of this formula, one from OQMD in space group P6_3/mmc too but with its atoms arranged differently."]}, "run_times": {"this_property": ["r²SCAN single point with electric field gradients (12 atoms, 784 k-points): 15 s on 16 vCPUs (Intel Xeon).", "r²SCAN single point with electric field gradients (12 atoms, 363 k-points): 35 s on 4 vCPUs (Intel Xeon).", "r²SCAN single point (12 atoms, 363 k-points): 45 s on 4 vCPUs (Intel Xeon).", "Together these used 9.3 vCPU-minutes."]}}